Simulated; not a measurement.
{"molecule": "BCl2(NHtBu)", "what": "The cross section and rate for the ionisation of (tert-butylamino)dichloroborane by electrons, with its polarisability, in the gas", "formula": "C4H10BCl2N", "ligands": {"NHtBu": "tert-butylamido"}, "about": "Each species is calculated as one molecule in vacuum, in its lowest form found. Molecules are chosen to fill series, and some have never been made.", "series": ["The ions of MCl2(NHtBu), in the gas", "The ions of B(NHtBu)X2, in the gas", "The ions of BCl2X, in the gas"], "method": {"structure": "The lowest form found of the neutral, a singlet, from starts that the learned potential OrbMol-v2 proposed. It was relaxed in ωB97X-D3(BJ), in PySCF.", "cross_section": "The binary-encounter-Bethe (BEB) model of Kim and Rudd (Phys. Rev. A 50, 3954), a formula with no fitted constant, on the binding and kinetic energies of Hartree–Fock orbitals from PySCF 2.15.1. Those are in def2-TZVP. The level with the largest share (98%) of the orbital that ωB97X-D3(BJ)'s ion lacks is moved to ωB97M-V's vertical ionisation energy, as is any that lies above that, and the others keep Hartree–Fock's energies, which are often too deep. The rates depend strongly on those levels, so they're rougher than the peak. It's the total over all the ions that a collision gives, but leaves out excitation followed by autoionisation. Orbitals of like energies are listed together. Atoms beyond Ne have that basis uncontracted, and SBKJC core potentials, after Huo and Kim (Chem. Phys. Lett. 319, 576). Ionisation from those cores is left out.", "on_G₀W₀'s_levels": "The same sum, on ωB97X-D3(BJ)'s orbitals in that basis, with their binding energies from PySCF's G₀W₀ (density-fitted, by analytic continuation), and with no level moved. Each estimates a band of the photoelectron spectrum, without spin–orbit coupling, though beyond about 20 eV a real band often breaks up into satellites. Levels that DFT puts deeper than 40 eV only keep DFT's energies, and are marked so. A level's make-up is Löwdin's, in the free atoms' orbitals.", "dipole_and_polarisability": "ωB97M-V without its VV10 term, in PySCF, with all electrons in x2c-TZVPPall and diffuse functions. The polarisability is the electronic part alone, from the dipole in small static fields."}, "checks_against_measurements": ["On 13 measured peak cross sections of main-group molecules (etchants, CO2 and halides of Si, Ga, Ge and Sn), BEB on Hartree–Fock's levels is off by a mean of 1.54 Å² (20.6%), and it misses the limits that were set beforehand (20% in values, 50% in their differences, and 85% of those with the right sign). Its mean signed error is -9.8%, and its largest is 3.71 Å². Its differences between related molecules are 38% off, and 10 of the 11 that are clearly not zero have the right sign. On those 13, BEB on G₀W₀'s levels is off by 22.7%, and misses the limits too. On 7 more (alcohols, oxides of nitrogen and C2H2), which are too few to judge, the two are off by 12.5% and 20.6%, or 16.1% and 19.5% with a rough value for SiMe4.", "The rates, and the cross sections away from the peak, aren't checked.", "On 240 measured photoelectron bands up to 20 eV, of 50 small closed-shell molecules with no metal (matched in order), G₀W₀ is off by a mean of 0.24 eV (1.6%) and at most 1.0 eV, which passes the limit of 3% that was set beforehand. On 58 measured first bands of closed shells, many with heavy atoms, G₀W₀ is off by a mean of 0.15 eV (1.3%) and at most 0.5 eV, which passes the limit of 3% that was set beforehand. Radicals' aren't checked.", "On 16 measured polarisabilities (of hydrides, halides, three metallocenes and OsO4), ωB97M-V is off by a mean of 0.31 Å³ (3.6%), which passes the limit of 6% that was set beforehand, as do its trends. It had no case like this one, so this counts as unchecked."], "vertical_ionisation_energy_eV": {"ωB97M-V": 9.81, "PBE0-D3(BJ)": 9.58, "r²SCAN-D4": 9.41, "B2GP-PLYP-D3(BJ)": 9.83, "CCSD(T)": 9.93}, "Hartree–Fock_orbitals_[binding_eV,kinetic_eV,electrons]": [[11.0, 39.8, 2, "moved to the ionisation energy"], [11.9, 26.6, 2], [12.4, 24.0, 2], [12.6, 29.8, 2], [13.3, 31.3, 4], [14.0, 26.8, 2], [14.2, 31.1, 2], [14.3, 27.8, 2], [14.8, 29.4, 2], [15.2, 26.8, 4], [16.1, 27.7, 2], [16.9, 26.6, 4], [18.0, 29.8, 2], [19.6, 35.7, 2], [21.5, 38.2, 2], [25.7, 34.7, 4], [28.7, 38.0, 2], [29.6, 16.8, 2], [30.6, 18.1, 2], [33.4, 45.0, 2], [209.5, 296.8, 2], [305.9, 435.9, 8], [423.7, 601.7, 2]], "BEB_cross_section_Å²": {"10 eV": 0.0216, "12 eV": 0.277, "15 eV": 1.73, "20 eV": 6.09, "30 eV": 12.7, "50 eV": 18.4, "70 eV": 19.7, "100 eV": 19.3, "200 eV": 15.3, "500 eV": 8.95, "1000 eV": 5.41}, "its_peak": {"eV": 76, "Å²": 19.8}, "BEB_rate_coefficient_for_Maxwellian_electrons_m³_per_s": {"kT = 2 eV": {"value": 2.8e-16, "with_the_methods'_highest_and_lowest_ionisation_energies": [2.7e-16, 3.1e-16]}, "kT = 3 eV": {"value": 2.7e-15, "with_the_methods'_highest_and_lowest_ionisation_energies": [2.7e-15, 2.9e-15]}, "kT = 5 eV": {"value": 2.1e-14, "with_the_methods'_highest_and_lowest_ionisation_energies": [2.1e-14, 2.2e-14]}, "kT = 10 eV": {"value": 1.2e-13, "with_the_methods'_highest_and_lowest_ionisation_energies": [1.2e-13, 1.3e-13]}}, "on_G₀W₀'s_levels": {"G₀W₀_levels_[binding_eV,kinetic_eV,electrons,make-up]": [[10.1, 40.7, 2, "56% N 2p, 22% Cl 3p"], [11.3, 26.9, 2, "92% Cl 3p"], [11.7, 24.3, 2, "97% Cl 3p"], [11.8, 30.2, 2, "66% Cl 3p, 20% C 2p"], [12.5, 32.4, 4, "55% C 2p"], [13.2, 27.1, 2, "31% C 2p, 29% Cl 3p"], [13.3, 32.1, 2, "36% Cl 3p, 28% C 2p"], [13.5, 27.6, 2, "47% C 2p, 34% H 1s"], [14.0, 30.5, 2, "52% C 2p, 33% H 1s"], [14.2, 27.7, 2, "48% Cl 3p, 20% C 2p"], [14.4, 26.1, 2, "45% C 2p, 25% H 1s"], [15.1, 28.4, 2, "51% C 2p, 24% H 1s"], [15.8, 26.7, 2, "45% Cl 3p, 21% C 2p"], [15.8, 27.5, 2, "63% C 2p, 24% H 1s"], [16.6, 30.4, 2, "52% C 2p"], [17.9, 36.0, 2, "46% N 2p"], [19.3, 39.1, 2, "27% N 2p, 21% C 2p"], [22.8, 35.4, 4, "46% C 2s, 32% H 1s"], [24.9, 39.5, 2, "37% C 2s"], [25.1, 16.8, 2, "74% Cl 3s, 20% B 2p"], [25.8, 18.5, 2, "66% Cl 3s"], [28.6, 45.0, 2, "41% N 2s, 21% C 2s"], [188.7, 296.3, 2, "99% B 1s", "DFT's"], [280.0, 435.5, 8, "99% C 1s", "DFT's"], [392.5, 601.3, 2, "100% N 1s", "DFT's"]], "BEB_cross_section_Å²": {"12 eV": 0.336, "15 eV": 2.46, "20 eV": 7.56, "30 eV": 14.9, "50 eV": 21.0, "70 eV": 22.1, "100 eV": 21.4, "200 eV": 16.8, "500 eV": 9.76, "1000 eV": 5.89}, "its_peak": {"eV": 72, "Å²": 22.2}, "BEB_rate_coefficient_for_Maxwellian_electrons_m³_per_s": {"kT = 2 eV": 3.5e-16, "kT = 3 eV": 3.5e-15, "kT = 5 eV": 2.6e-14, "kT = 10 eV": 1.5e-13}, "agreement": "Its first level, at 10.13 eV, is 3% above ωB97M-V's vertical ionisation energy. Its peak is 12% above that on Hartree–Fock's levels, and its rate at kT = 3 eV is 27% above theirs."}, "in_ωB97M-V": {"dipole_moment_D": 3.22, "mean_polarisability_Å³": 14.9}, "atoms_in_ωB97X-D3(BJ)_Å": "B 0.000 0.000 0.000; Cl -0.166 -0.556 -1.678; Cl 1.417 0.981 0.388; C -1.251 1.441 2.585; C -1.135 -0.071 2.358; C 0.046 -0.653 3.146; C -2.433 -0.756 2.802; N -0.976 -0.360 0.914; H -0.337 1.963 2.271; H -1.418 1.653 3.653; H -2.098 1.851 2.013; H 0.994 -0.185 2.847; H 0.125 -1.737 2.975; H -0.096 -0.480 4.225; H -3.296 -0.361 2.243; H -2.377 -1.845 2.641; H -2.613 -0.580 3.873; H -1.720 -0.925 0.531", "run_times": ["ωB97X-D3(BJ) relaxations of a neutral species, with its vibrations, and its single points in four functionals and with spin–orbit coupling, and its ions at that structure, its Hartree–Fock orbitals and its dipole in small fields, in PySCF (18 atoms): 667 s on 8 vCPUs (Intel Xeon).", "ωB97X-D3(BJ) single points of a neutral and its cation, with the neutral's Hartree–Fock orbitals and G0W0 levels, in PySCF (18 atoms): 171 s on 8 vCPUs (Intel Xeon)."]}